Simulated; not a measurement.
{"formula": "Cs2HgPdCl6", "space_group": "I4/mmm", "property": "electric field gradients and quadrupole couplings", "method": {"name": "r²SCAN+rVV10", "program": "dft", "known_error": "These runs use's own PAW data, which differ from the ground state's."}, "notes": ["The gradients are for atoms at rest. Vzz is the tensor's principal value of largest size. A coupling is the size of eQVzz/h, for the isotope's tabulated quadrupole moment Q (Stone, IAEA, INDC(NDS)-0833, 2021). A site's number counts its element's sites in the structure's order.", "Spin–orbit coupling is left out, which can move the gradients at and beside Hg. In our tests it moved some heavy elements' by next to nothing, and Bi's in Bi₂Se₃ by over half.", "We haven't compared a gradient at Hg with measurement, so the known error doesn't cover it.", "The remaining notes are on the crystal's structure and ground state.", "In our tests on compounds of Rh, Ir, Pd, Pt or Au with oxygen or a halogen, the gap in r²SCAN+rVV10 was typically 30 to 50% narrower than HSE06's, which may itself be too wide."], "values": {"sites": {"Cs": {"Vzz_1e21_V_per_m2": -0.59, "asymmetry": 0.0, "isotope": "133Cs", "quadrupole_coupling_size_MHz": 0.049, "highest_NQR_line_MHz": 0.01}, "Hg": {"Vzz_1e21_V_per_m2": -47.3, "asymmetry": 0.0, "Vzz_axis": "along c (towards a neighbouring Cl)", "isotope": "201Hg", "quadrupole_coupling_size_MHz": 442, "highest_NQR_line_MHz": 221}, "Pd": {"Vzz_1e21_V_per_m2": null}, "Cl1": {"Vzz_1e21_V_per_m2": 22.6, "asymmetry": 0.0, "isotope": "35Cl", "quadrupole_coupling_size_MHz": 44.7, "highest_NQR_line_MHz": 22.3}, "Cl2": {"Vzz_1e21_V_per_m2": 19.8, "asymmetry": 0.07, "isotope": "35Cl", "quadrupole_coupling_size_MHz": 39.1, "highest_NQR_line_MHz": 19.5}}}, "structure": {"cell": {"a": 7.387, "c": 10.592}, "sites": [["Cs", "4d", 0, 0.5, 0.25], ["Hg", "2a", 0, 0, 0], ["Pd", "2b", 0, 0, 0.5], ["Cl", "4e", 0, 0, 0.2225], ["Cl", "8h", 0.2775, 0.2775, 0]], "relaxed_in": "r²SCAN+rVV10", "starting_structure": "a measured one from the Crystallography Open Database"}, "ground_state": {"method": "r²SCAN+rVV10", "program": "dft", "energy_above_hull_meV_per_atom": 0, "magnetic_order": "none"}, "notes_on_the_results": {"notes": ["In 10²¹ V/m², Vzz comes out as −19.7 (asymmetry 0.00) at Pd. That isn't given as a value, since it's what is left of large parts that cancel, on which our codes have disagreed."]}, "run_times": {"this_property": ["r²SCAN+rVV10 single point with electric field gradients (10 atoms, 5×5×5 k-mesh): 15 s on 4 vCPUs (Intel Xeon)."]}}